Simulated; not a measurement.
{"formula": "RaIrF6", "space_group": "R-3", "property": "Bader charges", "method": {"name": "r²SCAN, with Bader's analysis of the density", "program": "our DFT code", "known_error": "In our tests on over 100 crystals, our DFT code's and VASP's mean charges of an element differed by 0.01 e in the median, and by about 0.3 e at most, in perchlorates, where our DFT code's match a calculation with all the electrons."}, "notes": ["A Bader charge is not an oxidation state: in a salt it's usually smaller, and in an alloy it also counts how the atoms share the space.", "Our own script averages the atoms' charges, and gives any maximum of the density on a bond between two like atoms of a non-metal or metalloid to those atoms.", "The values leave out spin–orbit coupling.", "The remaining notes are on the crystal's structure and ground state.", "Nearly all the compounds of Ra from which the hull is built are copies of like elements' compounds, so a missing competing phase is likelier than usual.", "With spin–orbit coupling a gap in r²SCAN is usually too narrow, so it needn't be nearer the real one than the gap without.", "The magnetic orders were compared without spin–orbit coupling, which is strong on Ir, and can change which is lowest.", "r²SCAN can choose the wrong magnetic order, or give one to a crystal that really has none."], "caution": "The crystal's structure or ground state is in some doubt; see the notes after the results.", "structure": {"cell": {"a": 7.518, "c": 7.41}, "sites": [["Ra", "3a", 0, 0, 0], ["Ir", "3b", 0, 0, 0.5], ["F", "18f", 0.0665, 0.2293, 0.6613]], "relaxed_in": "r²SCAN", "starting_structure": "a calculated one, made by putting other elements into a structure from the Materials Project or the Crystallography Open Database, with its cell estimated from like compounds, by learned potentials and a fit to DFT's volumes"}, "values": {"mean_charges_e": {"Ra": 1.82, "Ir": 2.16, "F": -0.66}, "mean_basin_volumes_Å3": {"Ra": 26.5, "Ir": 12.1, "F": 13.7}}, "ground_state": {"method": "r²SCAN", "program": "our DFT code", "energy_above_hull_meV_per_atom": 0, "magnetic_order": "ferromagnetic", "kind_of_order_is_decided_in_this_method": false}, "notes_on_the_results": {"notes": ["The remaining notes are on the crystal's structure and ground state.", "The magnetic order is undecided, since the lowest states are too close to rank with confidence.", "A distortion to a lower symmetry strains the crystal by up to 2.2% and shifts atoms by up to 0.02 Å, which is averaged out in the structure that is given.", "Without a U, the gap in r²SCAN of a compound with moments on an open d shell can be several times too narrow."]}, "run_times": {"this_property": ["Our DFT code, r²SCAN single point with Bader charges (8 atoms, 360 k-points, spin-polarised): 27 s on 16 vCPUs (AMD EPYC)."]}}